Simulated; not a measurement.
{"material": "amorphous Ga₀.₇Zr₀.₃O₁.₄₁N₀.₁₆ on GaN", "family": "amorphous insulators on GaN and silicon carbide", "design": {"channel": "GaN", "host": "Ga", "guest": "Zr", "share": 0.3, "nitrogen": 0.1}, "what": "one periodic stack of amorphous Ga₀.₇Zr₀.₃O₁.₄₁N₀.₁₆ and GaN(0001), with two interfaces", "formula": "Ga152Zr14H18N128O73", "method": "Quenched from the melt with the learned potential PET-MAD, and partly relaxed in r²SCAN with the channel's inner planes held. The barriers use this stack's line-up, HSE06 edges for the channel, and dielectric-dependent PBE0 edges for the vibrating glass. The channel is two mirrored halves, whose backs are capped with hydrogen and face each other across a gap.", "check_against_measurements": {"summary": "Barriers for holes were compared with 18 photoemission values from three groups, mostly of simple oxides on GaN. A change of insulator within one group's values was 0.63 eV off, against 1.03 eV for predicting no change, but among the metal oxides alone it was hardly better than predicting no change. Barriers for electrons failed the same check (1.6 eV off, no better than no change), and oxynitrides, the interface's own dipole and the other properties are unchecked.", "properties": {"barrier for holes": {"bar": "missed, with an error in a change of 0.63 eV, where 0.5 was allowed and predicting no change gives 1.03", "least_change_taken_as_resolved": "0.65 eV"}}, "failed": {"barrier for electrons": "an error in a change of 1.63 eV, against a bar of 0.50 and 1.60 for predicting no change"}}, "known_limit": "Against 12 measured cases on GaN and SiC, ten of this method's conduction edges were within about 0.8 eV, as often high as low. MgO's was about 3 eV too low, and that of an oxide of Al and Ti 1.5 eV too high. So a change in the barrier for electrons between insulators was no better than predicting none.", "caveats": ["By our own rule, a cell is partly crystallised if its cations' strongest Bragg peak is over half a perfect crystal's. Glassy ones have 0.15 to 0.4 of it, and some lie between.", "The hybrid's gaps of these glasses can miss those of real films by about 2 eV either way. Silica's is 9.9 eV against a measured 8.9 (Afanas'ev and Stesmans, 2000), and MgO's barriers on GaN are 2.3 eV for holes and 0.1 for electrons, against a measured 1.2 and 2.8 (Supardan and colleagues, 2019)."], "against_photoemission": "This very pair wasn't compared. In the check's Ga₂O₃ on GaN, the insulator's conduction edge over the channel's valence edge is 0.38 eV below one group's measured value, and the barrier for holes is within 0.1 eV of one group's measured value. Nitrogen moves the valence edge, and this design may miss by another amount.", "quench_ps": 13.8, "partly_crystallised": false, "strongest_bragg_peak_of_the_cations": 0.21, "barriers_ev": {"electrons": 0.774, "holes": 0.765}, "r2scan_gap_at_one_k_point_ev": 1.814, "largest_force_left_ev_angstrom": 0.135, "structure_from_learned_potential": {"lattice_angstrom": [[9.567, 5.524, 0.0], [-9.567, 5.524, 0.0], [0.0, 0.0, 46.441]], "sites_fractional": [["Ga", 0.0025, 0.5013, 0.6042], ["Ga", 0.1662, 0.8296, 0.6033], ["Ga", 0.9995, 0.9958, 0.606], ["Ga", 0.162, 0.3305, 0.6048], ["Ga", 0.3321, 0.6651, 0.6045], ["Ga", 0.3307, 0.1652, 0.6031], ["Ga", 0.4974, 0.4968, 0.6031], ["Ga", 0.6694, 0.8353, 0.6044], ["Ga", 0.4972, 0.9963, 0.6033], ["Ga", 0.6653, 0.3305, 0.6034], ["Ga", 0.8319, 0.6626, 0.6057], ["Ga", 0.8327, 0.1656, 0.6027], ["N", 0.1674, 0.6645, 0.5896], ["N", 0.3322, 0.9976, 0.5896], ["N", 0.1624, 0.165, 0.5908], ["N", 0.3304, 0.4971, 0.5908], ["N", 0.5004, 0.8309, 0.5906], ["N", 0.4992, 0.3311, 0.5897], ["N", 0.6666, 0.6658, 0.5914], ["N", 0.8352, 0.9998, 0.5903], ["N", 0.6637, 0.1634, 0.59], ["N", 0.8335, 0.4977, 0.5908], ["N", 0.9977, 0.8278, 0.5909], ["N", 0.9992, 0.3336, 0.59], ["Ga", 0.1669, 0.6663, 0.5481], ["Ga", 0.3332, 0.9995, 0.548], ["Ga", 0.1655, 0.1663, 0.5486], ["Ga", 0.3325, 0.4995, 0.5485], ["Ga", 0.5001, 0.8328, 0.5484], ["Ga", 0.4999, 0.3328, 0.548], ["Ga", 0.6672, 0.6668, 0.5487], ["Ga", 0.834, 0.9999, 0.5484], ["Ga", 0.6662, 0.1663, 0.548], ["Ga", 0.8339, 0.5002, 0.5485], ["Ga", 0.9995, 0.8326, 0.5488], ["Ga", 0.0004, 0.3338, 0.5482], ["N", 0.0, 0.5, 0.5344], ["N", 0.1667, 0.8333, 0.5344], ["N", 0.0, 0.0, 0.5344], ["N", 0.1667, 0.3333, 0.5344], ["N", 0.3333, 0.6667, 0.5344], ["N", 0.3333, 0.1667, 0.5344], ["N", 0.5, 0.5, 0.5344], ["N", 0.6667, 0.8333, 0.5344], ["N", 0.5, 0.0, 0.5344], ["N", 0.6667, 0.3333, 0.5344], ["N", 0.8333, 0.6667, 0.5344], ["N", 0.8333, 0.1667, 0.5344], ["Ga", 0.0, 0.5, 0.4923], ["Ga", 0.1667, 0.8333, 0.4923], ["Ga", 0.0, 0.0, 0.4923], ["Ga", 0.1667, 0.3333, 0.4923], ["Ga", 0.3333, 0.6667, 0.4923], ["Ga", 0.3333, 0.1667, 0.4923], ["Ga", 0.5, 0.5, 0.4923], ["Ga", 0.6667, 0.8333, 0.4923], ["Ga", 0.5, 0.0, 0.4923], ["Ga", 0.6667, 0.3333, 0.4923], ["Ga", 0.8333, 0.6667, 0.4923], ["Ga", 0.8333, 0.1667, 0.4923], ["N", 0.1667, 0.6667, 0.4785], ["N", 0.3333, 1.0, 0.4785], ["N", 0.1667, 0.1667, 0.4785], ["N", 0.3333, 0.5, 0.4785], ["N", 0.5, 0.8333, 0.4785], ["N", 0.5, 0.3333, 0.4785], ["N", 0.6667, 0.6667, 0.4785], ["N", 0.8333, 1.0, 0.4785], ["N", 0.6667, 0.1667, 0.4785], ["N", 0.8333, 0.5, 0.4785], ["N", 0.0, 0.8333, 0.4785], ["N", 1.0, 0.3333, 0.4785], ["Ga", 0.1667, 0.6667, 0.4364], ["Ga", 0.3333, 1.0, 0.4364], ["Ga", 0.1667, 0.1667, 0.4364], ["Ga", 0.3333, 0.5, 0.4364], ["Ga", 0.5, 0.8333, 0.4364], ["Ga", 0.5, 0.3333, 0.4364], ["Ga", 0.6667, 0.6667, 0.4364], ["Ga", 0.8333, 1.0, 0.4364], ["Ga", 0.6667, 0.1667, 0.4364], ["Ga", 0.8333, 0.5, 0.4364], ["Ga", 0.0, 0.8333, 0.4364], ["Ga", 1.0, 0.3333, 0.4364], ["N", 0.0, 0.5, 0.4226], ["N", 0.1667, 0.8333, 0.4226], ["N", 0.0, 0.0, 0.4226], ["N", 0.1667, 0.3333, 0.4226], ["N", 0.3333, 0.6667, 0.4226], ["N", 0.3333, 0.1667, 0.4226], ["N", 0.5, 0.5, 0.4226], ["N", 0.6667, 0.8333, 0.4226], ["N", 0.5, 0.0, 0.4226], ["N", 0.6667, 0.3333, 0.4226], ["N", 0.8333, 0.6667, 0.4226], ["N", 0.8333, 0.1667, 0.4226], ["Ga", 0.0, 0.5, 0.3805], ["Ga", 0.1667, 0.8333, 0.3805], ["Ga", 0.0, 0.0, 0.3805], ["Ga", 0.1667, 0.3333, 0.3805], ["Ga", 0.3333, 0.6667, 0.3805], ["Ga", 0.3333, 0.1667, 0.3805], ["Ga", 0.5, 0.5, 0.3805], ["Ga", 0.6667, 0.8333, 0.3805], ["Ga", 0.5, 0.0, 0.3805], ["Ga", 0.6667, 0.3333, 0.3805], ["Ga", 0.8333, 0.6667, 0.3805], ["Ga", 0.8333, 0.1667, 0.3805], ["N", 0.1667, 0.6667, 0.3667], ["N", 0.3333, 1.0, 0.3667], ["N", 0.1667, 0.1667, 0.3667], ["N", 0.3333, 0.5, 0.3667], ["N", 0.5, 0.8333, 0.3667], ["N", 0.5, 0.3333, 0.3667], ["N", 0.6667, 0.6667, 0.3667], ["N", 0.8333, 1.0, 0.3667], ["N", 0.6667, 0.1667, 0.3667], ["N", 0.8333, 0.5, 0.3667], ["N", 0.0, 0.8333, 0.3667], ["N", 1.0, 0.3333, 0.3667], ["H", 0.3333, 1.0, 0.3447], ["H", 0.1667, 0.1667, 0.3447], ["H", 0.3333, 0.5, 0.3447], ["H", 0.5, 0.8333, 0.3447], ["H", 0.6667, 0.6667, 0.3447], ["H", 0.6667, 0.1667, 0.3447], ["H", 0.8333, 0.5, 0.3447], ["H", 0.0, 0.8333, 0.3447], ["H", 1.0, 0.3333, 0.3447], ["Ga", 0.0034, 0.5023, 0.0018], ["Ga", 0.1713, 0.8367, 0.9988], ["Ga", 0.0027, 0.9993, 0.0003], ["Ga", 0.1702, 0.3367, 0.0017], ["Ga", 0.3344, 0.6706, 0.0022], ["Ga", 0.3348, 0.1691, 0.9999], ["Ga", 0.505, 0.5042, 0.0003], ["Ga", 0.6675, 0.8351, 0.0008], ["Ga", 0.507, 0.0098, 0.0015], ["Ga", 0.6736, 0.3378, 0.997], ["Ga", 0.8375, 0.6719, 0.9973], ["Ga", 0.8414, 0.1735, 0.0002], ["N", 0.1679, 0.6692, 0.0151], ["N", 0.3376, 0.0054, 0.0136], ["N", 0.1686, 0.1679, 0.014], ["N", 0.338, 0.5035, 0.0137], ["N", 0.5034, 0.8391, 0.0144], ["N", 0.5046, 0.3352, 0.0126], ["N", 0.6712, 0.6704, 0.0137], ["N", 0.836, 0.0026, 0.0127], ["N", 0.6749, 0.1755, 0.0138], ["N", 0.8351, 0.5042, 0.0125], ["N", 0.0017, 0.834, 0.0137], ["N", 0.0051, 0.3372, 0.0152], ["Ga", 0.1665, 0.6674, 0.0564], ["Ga", 0.3333, 0.0003, 0.0557], ["Ga", 0.167, 0.1663, 0.056], ["Ga", 0.3342, 0.5004, 0.0561], ["Ga", 0.5007, 0.8343, 0.0563], ["Ga", 0.5012, 0.3333, 0.0552], ["Ga", 0.668, 0.6671, 0.0557], ["Ga", 0.8339, 0.0005, 0.0556], ["Ga", 0.6681, 0.1688, 0.0558], ["Ga", 0.8328, 0.5007, 0.0551], ["Ga", 0.9999, 0.8326, 0.0554], ["Ga", 0.0005, 0.3339, 0.0566], ["N", 0.0, 0.5, 0.0697], ["N", 0.1667, 0.8333, 0.0697], ["N", 0.0, 0.0, 0.0697], ["N", 0.1667, 0.3333, 0.0697], ["N", 0.3333, 0.6667, 0.0697], ["N", 0.3333, 0.1667, 0.0697], ["N", 0.5, 0.5, 0.0697], ["N", 0.6667, 0.8333, 0.0697], ["N", 0.5, 0.0, 0.0697], ["N", 0.6667, 0.3333, 0.0697], ["N", 0.8333, 0.6667, 0.0697], ["N", 0.8333, 0.1667, 0.0697], ["Ga", 0.0, 0.5, 0.1118], ["Ga", 0.1667, 0.8333, 0.1118], ["Ga", 0.0, 0.0, 0.1118], ["Ga", 0.1667, 0.3333, 0.1118], ["Ga", 0.3333, 0.6667, 0.1118], ["Ga", 0.3333, 0.1667, 0.1118], ["Ga", 0.5, 0.5, 0.1118], ["Ga", 0.6667, 0.8333, 0.1118], ["Ga", 0.5, 0.0, 0.1118], ["Ga", 0.6667, 0.3333, 0.1118], ["Ga", 0.8333, 0.6667, 0.1118], ["Ga", 0.8333, 0.1667, 0.1118], ["N", 0.1667, 0.6667, 0.1256], ["N", 0.3333, 1.0, 0.1256], ["N", 0.1667, 0.1667, 0.1256], ["N", 0.3333, 0.5, 0.1256], ["N", 0.5, 0.8333, 0.1256], ["N", 0.5, 0.3333, 0.1256], ["N", 0.6667, 0.6667, 0.1256], ["N", 0.8333, 1.0, 0.1256], ["N", 0.6667, 0.1667, 0.1256], ["N", 0.8333, 0.5, 0.1256], ["N", 0.0, 0.8333, 0.1256], ["N", 1.0, 0.3333, 0.1256], ["Ga", 0.1667, 0.6667, 0.1678], ["Ga", 0.3333, 1.0, 0.1678], ["Ga", 0.1667, 0.1667, 0.1678], ["Ga", 0.3333, 0.5, 0.1678], ["Ga", 0.5, 0.8333, 0.1678], ["Ga", 0.5, 0.3333, 0.1678], ["Ga", 0.6667, 0.6667, 0.1678], ["Ga", 0.8333, 1.0, 0.1678], ["Ga", 0.6667, 0.1667, 0.1678], ["Ga", 0.8333, 0.5, 0.1678], ["Ga", 0.0, 0.8333, 0.1678], ["Ga", 1.0, 0.3333, 0.1678], ["N", 0.0, 0.5, 0.1816], ["N", 0.1667, 0.8333, 0.1816], ["N", 0.0, 0.0, 0.1816], ["N", 0.1667, 0.3333, 0.1816], ["N", 0.3333, 0.6667, 0.1816], ["N", 0.3333, 0.1667, 0.1816], ["N", 0.5, 0.5, 0.1816], ["N", 0.6667, 0.8333, 0.1816], ["N", 0.5, 0.0, 0.1816], ["N", 0.6667, 0.3333, 0.1816], ["N", 0.8333, 0.6667, 0.1816], ["N", 0.8333, 0.1667, 0.1816], ["Ga", 0.0, 0.5, 0.2237], ["Ga", 0.1667, 0.8333, 0.2237], ["Ga", 0.0, 0.0, 0.2237], ["Ga", 0.1667, 0.3333, 0.2237], ["Ga", 0.3333, 0.6667, 0.2237], ["Ga", 0.3333, 0.1667, 0.2237], ["Ga", 0.5, 0.5, 0.2237], ["Ga", 0.6667, 0.8333, 0.2237], ["Ga", 0.5, 0.0, 0.2237], ["Ga", 0.6667, 0.3333, 0.2237], ["Ga", 0.8333, 0.6667, 0.2237], ["Ga", 0.8333, 0.1667, 0.2237], ["N", 0.1667, 0.6667, 0.2375], ["N", 0.3333, 1.0, 0.2375], ["N", 0.1667, 0.1667, 0.2375], ["N", 0.3333, 0.5, 0.2375], ["N", 0.5, 0.8333, 0.2375], ["N", 0.5, 0.3333, 0.2375], ["N", 0.6667, 0.6667, 0.2375], ["N", 0.8333, 1.0, 0.2375], ["N", 0.6667, 0.1667, 0.2375], ["N", 0.8333, 0.5, 0.2375], ["N", 0.0, 0.8333, 0.2375], ["N", 1.0, 0.3333, 0.2375], ["H", 0.3333, 1.0, 0.2594], ["H", 0.1667, 0.1667, 0.2594], ["H", 0.3333, 0.5, 0.2594], ["H", 0.5, 0.8333, 0.2594], ["H", 0.6667, 0.6667, 0.2594], ["H", 0.6667, 0.1667, 0.2594], ["H", 0.8333, 0.5, 0.2594], ["H", 0.0, 0.8333, 0.2594], ["H", 1.0, 0.3333, 0.2594], ["O", 0.8133, 0.1799, 0.7514], ["O", 0.0577, 0.7849, 0.7583], ["O", 0.4891, 0.1482, 0.7964], ["O", 0.3299, 0.8283, 0.6902], ["O", 0.6383, 0.3012, 0.8585], ["O", 0.6107, 0.9828, 0.854], ["Ga", 0.4654, 0.7209, 0.7635], ["Zr", 0.5419, 0.1171, 0.8378], ["O", 0.1994, 0.776, 0.8774], ["Ga", 0.4369, 0.2713, 0.7841], ["Ga", 0.9467, 0.589, 0.7816], ["O", 0.6835, 0.103, 0.8053], ["Ga", 0.6549, 0.5988, 0.7996], ["O", 0.6379, 0.6827, 0.9027], ["O", 0.0562, 0.0522, 0.7486], ["O", 0.027, 0.5114, 0.6444], ["Ga", 0.8094, 0.3514, 0.8755], ["O", 0.0716, 0.2006, 0.913], ["O", 0.2328, 0.2628, 0.6967], ["O", 0.5435, 0.0221, 0.9619], ["Ga", 0.8668, 0.7798, 0.8325], ["O", 0.2669, 0.25, 0.7978], ["O", 0.06, 0.6847, 0.6936], ["Ga", 0.9862, 0.3423, 0.6617], ["O", 0.1795, 0.9746, 0.7019], ["O", 0.4432, 0.4182, 0.8474], ["N", 0.1735, 0.8329, 0.9591], ["O", 0.1888, 0.4137, 0.8393], ["O", 0.4774, 0.3654, 0.907], ["Ga", 0.2453, 0.5194, 0.7314], ["O", 0.0236, 0.9976, 0.9602], ["Zr", 0.5932, 0.0869, 0.7641], ["O", 0.0146, 0.498, 0.9614], ["O", 0.4844, 0.469, 0.6427], ["O", 0.0048, 0.6568, 0.9193], ["Ga", 0.6321, 0.4593, 0.6614], ["O", 0.8675, 0.2411, 0.8534], ["Zr", 0.9203, 0.8563, 0.7683], ["O", 0.5861, 0.4405, 0.7806], ["O", 0.7569, 0.5216, 0.6987], ["O", 0.8329, 0.1896, 0.642], ["Ga", 0.4933, 0.8466, 0.9485], ["O", 0.8691, 0.9197, 0.8083], ["Ga", 0.8238, 0.13, 0.7135], ["Ga", 0.8041, 0.4004, 0.7186], ["O", 0.1486, 0.3412, 0.6454], ["O", 0.1569, 0.3201, 0.9618], ["O", 0.7795, 0.5097, 0.8941], ["Ga", 0.1017, 0.0871, 0.7082], ["O", 0.481, 0.1514, 0.6879], ["Zr", 0.5077, 0.8297, 0.6722], ["N", 0.8564, 0.2991, 0.693], ["Ga", 0.8381, 0.9232, 0.6672], ["O", 0.3529, 0.2369, 0.7474], ["Ga", 0.1868, 0.9461, 0.8704], ["Ga", 0.1866, 0.2364, 0.7608], ["O", 0.1365, 0.1018, 0.8565], ["Ga", 0.5038, 0.3372, 0.9441], ["Zr", 0.6276, 0.6247, 0.7152], ["Ga", 0.012, 0.0539, 0.8869], ["O", 0.6298, 0.2697, 0.7359], ["O", 0.5052, 0.4184, 0.6961], ["Ga", 0.9723, 0.3537, 0.7657], ["O", 0.6916, 0.029, 0.9153], ["Ga", 0.1589, 0.165, 0.9447], ["O", 0.4211, 0.686, 0.8643], ["Zr", 0.3939, 0.5516, 0.8342], ["O", 0.9841, 0.9596, 0.6443], ["Ga", 0.0035, 0.6564, 0.8794], ["Zr", 0.6596, 0.1608, 0.6694], ["Zr", 0.6322, 0.88, 0.8876], ["Zr", 0.0299, 0.3519, 0.9329], ["Ga", 0.6636, 0.6733, 0.9423], ["N", 0.6739, 0.3343, 0.9537], ["O", 0.5004, 0.6471, 0.7974], ["O", 0.3092, 0.1394, 0.6416], ["Zr", 0.8108, 0.0622, 0.8287], ["O", 0.6765, 0.8608, 0.6442], ["O", 0.9298, 0.4905, 0.7465], ["N", 0.8565, 0.6804, 0.7974], ["O", 0.9977, 0.8003, 0.8584], ["Zr", 0.3012, 0.9979, 0.6668], ["O", 0.3365, 0.6707, 0.6444], ["Ga", 0.9066, 0.6825, 0.6798], ["N", 0.6524, 0.9982, 0.6946], ["O", 0.0948, 0.9603, 0.9059], ["Zr", 0.3239, 0.4325, 0.6735], ["O", 0.1816, 0.8181, 0.6427], ["O", 0.7398, 0.7445, 0.7493], ["O", 0.6555, 0.3231, 0.6438], ["O", 0.8129, 0.7767, 0.6918], ["O", 0.8389, 0.9657, 0.8691], ["O", 0.4458, 0.8163, 0.9109], ["O", 0.5137, 0.6579, 0.6863], ["O", 0.9739, 0.5009, 0.8606], ["Zr", 0.5991, 0.492, 0.8781], ["O", 0.5255, 0.5052, 0.9602], ["Ga", 0.8279, 0.5153, 0.9353], ["O", 0.6777, 0.6509, 0.841], ["Ga", 0.7034, 0.1713, 0.9401], ["N", 0.8331, 0.6811, 0.9549], ["O", 0.8012, 0.6194, 0.6453], ["O", 0.3332, 0.6926, 0.9629], ["O", 0.176, 0.5478, 0.9148], ["O", 0.849, 0.3188, 0.9129], ["Ga", 0.0085, 0.3951, 0.8319], ["Ga", 0.179, 0.6633, 0.6662], ["Ga", 0.1611, 0.6695, 0.9451], ["O", 0.3912, 0.9882, 0.7456], ["O", 0.579, 0.9036, 0.763], ["O", 0.3322, 0.1963, 0.9589], ["O", 0.4981, 0.9944, 0.6443], ["O", 0.6343, 0.8084, 0.9605], ["N", 0.1265, 0.3547, 0.7493], ["N", 0.9903, 0.4628, 0.7977], ["Ga", 0.4707, 0.2556, 0.7178], ["O", 0.9329, 0.066, 0.6954], ["O", 0.3573, 0.0371, 0.8537], ["Zr", 0.2265, 0.8293, 0.7307], ["O", 0.8637, 0.2064, 0.9609], ["Ga", 0.2946, 0.6909, 0.8898], ["Ga", 0.0249, 0.8361, 0.9408], ["Ga", 0.1581, 0.2299, 0.8295], ["O", 0.2135, 0.5213, 0.6918], ["O", 0.9964, 0.2022, 0.8114], ["O", 0.2853, 0.6897, 0.7491], ["O", 0.4447, 0.5794, 0.7387]]}, "structure_after_r2scan": {"lattice_angstrom": [[9.567, 5.524, 0.0], [-9.567, 5.524, 0.0], [0.0, 0.0, 46.441]], "sites_fractional": [["Ga", 0.0012, 0.5017, 0.6041], ["Ga", 0.1649, 0.8299, 0.6031], ["Ga", 0.9976, 0.9953, 0.606], ["Ga", 0.1607, 0.331, 0.6046], ["Ga", 0.3306, 0.6654, 0.6043], ["Ga", 0.3296, 0.1657, 0.6028], ["Ga", 0.4956, 0.497, 0.6029], ["Ga", 0.668, 0.8355, 0.6043], ["Ga", 0.4964, 0.9971, 0.6032], ["Ga", 0.6642, 0.3308, 0.603], ["Ga", 0.8304, 0.6629, 0.6057], ["Ga", 0.8317, 0.1664, 0.6029], ["N", 0.1661, 0.6649, 0.5896], ["N", 0.3313, 0.9981, 0.5896], ["N", 0.1608, 0.1649, 0.5908], ["N", 0.3291, 0.4976, 0.5907], ["N", 0.4992, 0.8314, 0.5905], ["N", 0.4982, 0.3317, 0.5895], ["N", 0.6654, 0.6661, 0.5913], ["N", 0.834, 0.0004, 0.5904], ["N", 0.663, 0.164, 0.59], ["N", 0.8325, 0.4983, 0.5908], ["N", 0.9964, 0.828, 0.5909], ["N", 0.9981, 0.3342, 0.59], ["Ga", 0.1667, 0.6664, 0.548], ["Ga", 0.3332, 0.9997, 0.548], ["Ga", 0.1651, 0.1663, 0.5487], ["Ga", 0.3323, 0.4996, 0.5485], ["Ga", 0.5, 0.8329, 0.5484], ["Ga", 0.4998, 0.3329, 0.5479], ["Ga", 0.6671, 0.667, 0.5487], ["Ga", 0.834, 0.0001, 0.5485], ["Ga", 0.6661, 0.1663, 0.548], ["Ga", 0.8338, 0.5004, 0.5486], ["Ga", 0.9992, 0.8326, 0.5487], ["Ga", 0.0002, 0.3339, 0.5482], ["N", 0.0, 0.5, 0.5344], ["N", 0.1667, 0.8333, 0.5344], ["N", 0.0, 0.0, 0.5344], ["N", 0.1667, 0.3333, 0.5344], ["N", 0.3333, 0.6667, 0.5344], ["N", 0.3333, 0.1667, 0.5344], ["N", 0.5, 0.5, 0.5344], ["N", 0.6667, 0.8333, 0.5344], ["N", 0.5, 0.0, 0.5344], ["N", 0.6667, 0.3333, 0.5344], ["N", 0.8333, 0.6667, 0.5344], ["N", 0.8333, 0.1667, 0.5344], ["Ga", 0.0, 0.5, 0.4923], ["Ga", 0.1667, 0.8333, 0.4923], ["Ga", 0.0, 0.0, 0.4923], ["Ga", 0.1667, 0.3333, 0.4923], ["Ga", 0.3333, 0.6667, 0.4923], ["Ga", 0.3333, 0.1667, 0.4923], ["Ga", 0.5, 0.5, 0.4923], ["Ga", 0.6667, 0.8333, 0.4923], ["Ga", 0.5, 0.0, 0.4923], ["Ga", 0.6667, 0.3333, 0.4923], ["Ga", 0.8333, 0.6667, 0.4923], ["Ga", 0.8333, 0.1667, 0.4923], ["N", 0.1667, 0.6667, 0.4785], ["N", 0.3333, 1.0, 0.4785], ["N", 0.1667, 0.1667, 0.4785], ["N", 0.3333, 0.5, 0.4785], ["N", 0.5, 0.8333, 0.4785], ["N", 0.5, 0.3333, 0.4785], ["N", 0.6667, 0.6667, 0.4785], ["N", 0.8333, 1.0, 0.4785], ["N", 0.6667, 0.1667, 0.4785], ["N", 0.8333, 0.5, 0.4785], ["N", 0.0, 0.8333, 0.4785], ["N", 1.0, 0.3333, 0.4785], ["Ga", 0.1667, 0.6667, 0.4364], ["Ga", 0.3333, 1.0, 0.4364], ["Ga", 0.1667, 0.1667, 0.4364], ["Ga", 0.3333, 0.5, 0.4364], ["Ga", 0.5, 0.8333, 0.4364], ["Ga", 0.5, 0.3333, 0.4364], ["Ga", 0.6667, 0.6667, 0.4364], ["Ga", 0.8333, 1.0, 0.4364], ["Ga", 0.6667, 0.1667, 0.4364], ["Ga", 0.8333, 0.5, 0.4364], ["Ga", 0.0, 0.8333, 0.4364], ["Ga", 1.0, 0.3333, 0.4364], ["N", 0.0, 0.5, 0.4226], ["N", 0.1667, 0.8333, 0.4226], ["N", 0.0, 0.0, 0.4226], ["N", 0.1667, 0.3333, 0.4226], ["N", 0.3333, 0.6667, 0.4226], ["N", 0.3333, 0.1667, 0.4226], ["N", 0.5, 0.5, 0.4226], ["N", 0.6667, 0.8333, 0.4226], ["N", 0.5, 0.0, 0.4226], ["N", 0.6667, 0.3333, 0.4226], ["N", 0.8333, 0.6667, 0.4226], ["N", 0.8333, 0.1667, 0.4226], ["Ga", 0.0, 0.5, 0.3805], ["Ga", 0.1667, 0.8333, 0.3805], ["Ga", 0.0, 0.0, 0.3805], ["Ga", 0.1667, 0.3333, 0.3805], ["Ga", 0.3333, 0.6667, 0.3805], ["Ga", 0.3333, 0.1667, 0.3805], ["Ga", 0.5, 0.5, 0.3805], ["Ga", 0.6667, 0.8333, 0.3805], ["Ga", 0.5, 0.0, 0.3805], ["Ga", 0.6667, 0.3333, 0.3805], ["Ga", 0.8333, 0.6667, 0.3805], ["Ga", 0.8333, 0.1667, 0.3805], ["N", 0.1667, 0.6667, 0.3667], ["N", 0.3333, 1.0, 0.3667], ["N", 0.1667, 0.1667, 0.3667], ["N", 0.3333, 0.5, 0.3667], ["N", 0.5, 0.8333, 0.3667], ["N", 0.5, 0.3333, 0.3667], ["N", 0.6667, 0.6667, 0.3667], ["N", 0.8333, 1.0, 0.3667], ["N", 0.6667, 0.1667, 0.3667], ["N", 0.8333, 0.5, 0.3667], ["N", 0.0, 0.8333, 0.3667], ["N", 1.0, 0.3333, 0.3667], ["H", 0.3333, 1.0, 0.3447], ["H", 0.1667, 0.1667, 0.3447], ["H", 0.3333, 0.5, 0.3447], ["H", 0.5, 0.8333, 0.3447], ["H", 0.6667, 0.6667, 0.3447], ["H", 0.6667, 0.1667, 0.3447], ["H", 0.8333, 0.5, 0.3447], ["H", 0.0, 0.8333, 0.3447], ["H", 1.0, 0.3333, 0.3447], ["Ga", 0.0035, 0.5002, 0.0019], ["Ga", 0.1689, 0.8338, 0.9983], ["Ga", 0.0012, 0.9973, 0.0002], ["Ga", 0.1681, 0.3347, 0.0016], ["Ga", 0.3338, 0.6701, 0.0017], ["Ga", 0.3327, 0.167, 0.0002], ["Ga", 0.5029, 0.502, 0.0009], ["Ga", 0.6651, 0.8339, 0.0011], ["Ga", 0.5052, 0.0075, 0.0013], ["Ga", 0.6725, 0.3359, 0.9969], ["Ga", 0.8359, 0.67, 0.9973], ["Ga", 0.8396, 0.1715, 0.0002], ["N", 0.1675, 0.668, 0.015], ["N", 0.3356, 0.003, 0.0134], ["N", 0.167, 0.1662, 0.0141], ["N", 0.3361, 0.5022, 0.0137], ["N", 0.5018, 0.838, 0.0147], ["N", 0.5033, 0.3331, 0.0128], ["N", 0.6699, 0.669, 0.0138], ["N", 0.8348, 0.0009, 0.0128], ["N", 0.6732, 0.1735, 0.0138], ["N", 0.8347, 0.5025, 0.0124], ["N", 0.0003, 0.8322, 0.0137], ["N", 0.0034, 0.3346, 0.0153], ["Ga", 0.1666, 0.6674, 0.0562], ["Ga", 0.333, 0.9999, 0.0556], ["Ga", 0.1666, 0.1662, 0.056], ["Ga", 0.3338, 0.5004, 0.056], ["Ga", 0.5003, 0.8341, 0.0563], ["Ga", 0.5009, 0.3328, 0.0553], ["Ga", 0.668, 0.6671, 0.0557], ["Ga", 0.8338, 0.0003, 0.0555], ["Ga", 0.6678, 0.1685, 0.0557], ["Ga", 0.8328, 0.5005, 0.055], ["Ga", 0.9998, 0.8324, 0.0554], ["Ga", 0.0003, 0.3335, 0.0566], ["N", 0.0, 0.5, 0.0697], ["N", 0.1667, 0.8333, 0.0697], ["N", 0.0, 0.0, 0.0697], ["N", 0.1667, 0.3333, 0.0697], ["N", 0.3333, 0.6667, 0.0697], ["N", 0.3333, 0.1667, 0.0697], ["N", 0.5, 0.5, 0.0697], ["N", 0.6667, 0.8333, 0.0697], ["N", 0.5, 0.0, 0.0697], ["N", 0.6667, 0.3333, 0.0697], ["N", 0.8333, 0.6667, 0.0697], ["N", 0.8333, 0.1667, 0.0697], ["Ga", 0.0, 0.5, 0.1118], ["Ga", 0.1667, 0.8333, 0.1118], ["Ga", 0.0, 0.0, 0.1118], ["Ga", 0.1667, 0.3333, 0.1118], ["Ga", 0.3333, 0.6667, 0.1118], ["Ga", 0.3333, 0.1667, 0.1118], ["Ga", 0.5, 0.5, 0.1118], ["Ga", 0.6667, 0.8333, 0.1118], ["Ga", 0.5, 0.0, 0.1118], ["Ga", 0.6667, 0.3333, 0.1118], ["Ga", 0.8333, 0.6667, 0.1118], ["Ga", 0.8333, 0.1667, 0.1118], ["N", 0.1667, 0.6667, 0.1256], ["N", 0.3333, 1.0, 0.1256], ["N", 0.1667, 0.1667, 0.1256], ["N", 0.3333, 0.5, 0.1256], ["N", 0.5, 0.8333, 0.1256], ["N", 0.5, 0.3333, 0.1256], ["N", 0.6667, 0.6667, 0.1256], ["N", 0.8333, 1.0, 0.1256], ["N", 0.6667, 0.1667, 0.1256], ["N", 0.8333, 0.5, 0.1256], ["N", 0.0, 0.8333, 0.1256], ["N", 1.0, 0.3333, 0.1256], ["Ga", 0.1667, 0.6667, 0.1678], ["Ga", 0.3333, 1.0, 0.1678], ["Ga", 0.1667, 0.1667, 0.1678], ["Ga", 0.3333, 0.5, 0.1678], ["Ga", 0.5, 0.8333, 0.1678], ["Ga", 0.5, 0.3333, 0.1678], ["Ga", 0.6667, 0.6667, 0.1678], ["Ga", 0.8333, 1.0, 0.1678], ["Ga", 0.6667, 0.1667, 0.1678], ["Ga", 0.8333, 0.5, 0.1678], ["Ga", 0.0, 0.8333, 0.1678], ["Ga", 1.0, 0.3333, 0.1678], ["N", 0.0, 0.5, 0.1816], ["N", 0.1667, 0.8333, 0.1816], ["N", 0.0, 0.0, 0.1816], ["N", 0.1667, 0.3333, 0.1816], ["N", 0.3333, 0.6667, 0.1816], ["N", 0.3333, 0.1667, 0.1816], ["N", 0.5, 0.5, 0.1816], ["N", 0.6667, 0.8333, 0.1816], ["N", 0.5, 0.0, 0.1816], ["N", 0.6667, 0.3333, 0.1816], ["N", 0.8333, 0.6667, 0.1816], ["N", 0.8333, 0.1667, 0.1816], ["Ga", 0.0, 0.5, 0.2237], ["Ga", 0.1667, 0.8333, 0.2237], ["Ga", 0.0, 0.0, 0.2237], ["Ga", 0.1667, 0.3333, 0.2237], ["Ga", 0.3333, 0.6667, 0.2237], ["Ga", 0.3333, 0.1667, 0.2237], ["Ga", 0.5, 0.5, 0.2237], ["Ga", 0.6667, 0.8333, 0.2237], ["Ga", 0.5, 0.0, 0.2237], ["Ga", 0.6667, 0.3333, 0.2237], ["Ga", 0.8333, 0.6667, 0.2237], ["Ga", 0.8333, 0.1667, 0.2237], ["N", 0.1667, 0.6667, 0.2375], ["N", 0.3333, 1.0, 0.2375], ["N", 0.1667, 0.1667, 0.2375], ["N", 0.3333, 0.5, 0.2375], ["N", 0.5, 0.8333, 0.2375], ["N", 0.5, 0.3333, 0.2375], ["N", 0.6667, 0.6667, 0.2375], ["N", 0.8333, 1.0, 0.2375], ["N", 0.6667, 0.1667, 0.2375], ["N", 0.8333, 0.5, 0.2375], ["N", 0.0, 0.8333, 0.2375], ["N", 1.0, 0.3333, 0.2375], ["H", 0.3333, 1.0, 0.2594], ["H", 0.1667, 0.1667, 0.2594], ["H", 0.3333, 0.5, 0.2594], ["H", 0.5, 0.8333, 0.2594], ["H", 0.6667, 0.6667, 0.2594], ["H", 0.6667, 0.1667, 0.2594], ["H", 0.8333, 0.5, 0.2594], ["H", 0.0, 0.8333, 0.2594], ["H", 1.0, 0.3333, 0.2594], ["O", 0.8081, 0.1741, 0.7508], ["O", 0.0602, 0.8119, 0.7555], ["O", 0.486, 0.1406, 0.7955], ["O", 0.3256, 0.831, 0.6894], ["O", 0.6347, 0.2682, 0.8592], ["O", 0.6058, 0.9701, 0.8531], ["Ga", 0.4537, 0.719, 0.7615], ["Zr", 0.5285, 0.0953, 0.8371], ["O", 0.1817, 0.7618, 0.8771], ["Ga", 0.4343, 0.2642, 0.7835], ["Ga", 0.8826, 0.5339, 0.7877], ["O", 0.6774, 0.0876, 0.8049], ["Ga", 0.6485, 0.609, 0.7854], ["O", 0.6257, 0.678, 0.9051], ["O", 0.0463, 0.0588, 0.7491], ["O", 0.024, 0.5134, 0.6444], ["Ga", 0.8064, 0.3283, 0.8749], ["O", 0.0667, 0.1925, 0.913], ["O", 0.2257, 0.2694, 0.6973], ["O", 0.5391, 0.0203, 0.9617], ["Ga", 0.8354, 0.7612, 0.8333], ["O", 0.2685, 0.2467, 0.798], ["O", 0.0552, 0.6874, 0.6938], ["Ga", 0.9843, 0.3454, 0.6621], ["O", 0.178, 0.9819, 0.7015], ["O", 0.4381, 0.4078, 0.8494], ["N", 0.1646, 0.8238, 0.9587], ["O", 0.199, 0.4175, 0.8372], ["O", 0.4711, 0.3618, 0.9081], ["Ga", 0.2347, 0.5166, 0.7308], ["O", 0.0221, 0.9935, 0.9602], ["Zr", 0.5913, 0.0829, 0.7638], ["O", 0.021, 0.4909, 0.9622], ["O", 0.4798, 0.4686, 0.6424], ["O", 0.9949, 0.6421, 0.9195], ["Ga", 0.6272, 0.4579, 0.661], ["O", 0.8814, 0.2268, 0.8558], ["Zr", 0.9208, 0.8585, 0.7682], ["O", 0.5921, 0.4294, 0.7811], ["O", 0.7526, 0.5214, 0.6985], ["O", 0.8314, 0.1928, 0.6421], ["Ga", 0.4922, 0.8477, 0.9468], ["O", 0.8602, 0.9096, 0.8081], ["Ga", 0.8199, 0.1301, 0.713], ["Ga", 0.8, 0.4012, 0.7192], ["O", 0.1466, 0.3435, 0.645], ["O", 0.1527, 0.3143, 0.9619], ["O", 0.7714, 0.5069, 0.8928], ["Ga", 0.0995, 0.0924, 0.7091], ["O", 0.4777, 0.1527, 0.6874], ["Zr", 0.5027, 0.8318, 0.6715], ["N", 0.854, 0.3018, 0.6934], ["Ga", 0.8337, 0.9252, 0.6672], ["O", 0.3476, 0.2382, 0.7472], ["Ga", 0.1687, 0.9284, 0.8683], ["Ga", 0.1817, 0.239, 0.7624], ["O", 0.1297, 0.0927, 0.8566], ["Ga", 0.4995, 0.3329, 0.9447], ["Zr", 0.6193, 0.6214, 0.7132], ["Ga", 0.0035, 0.0454, 0.8868], ["O", 0.6251, 0.2657, 0.7352], ["O", 0.4999, 0.417, 0.6956], ["Ga", 0.9605, 0.3444, 0.7667], ["O", 0.6805, 0.0148, 0.9157], ["Ga", 0.1556, 0.1609, 0.9447], ["O", 0.4123, 0.6792, 0.8639], ["Zr", 0.4145, 0.5556, 0.834], ["O", 0.9774, 0.9562, 0.6442], ["Ga", 0.9847, 0.6404, 0.8793], ["Zr", 0.6577, 0.1637, 0.6694], ["Zr", 0.6219, 0.8666, 0.887], ["Zr", 0.0266, 0.3466, 0.9329], ["Ga", 0.6568, 0.6705, 0.944], ["N", 0.6704, 0.3314, 0.9538], ["O", 0.4988, 0.6433, 0.7941], ["O", 0.3067, 0.1412, 0.6413], ["Zr", 0.8109, 0.055, 0.8289], ["O", 0.6728, 0.861, 0.6441], ["O", 0.9124, 0.4856, 0.7496], ["N", 0.8393, 0.6707, 0.7975], ["O", 0.9775, 0.7804, 0.8568], ["Zr", 0.2972, 0.0001, 0.6666], ["O", 0.332, 0.6722, 0.6442], ["Ga", 0.9011, 0.6834, 0.6798], ["N", 0.649, 0.9992, 0.6939], ["O", 0.0785, 0.9428, 0.9048], ["Zr", 0.3189, 0.4342, 0.6731], ["O", 0.1779, 0.8203, 0.6425], ["O", 0.7245, 0.7224, 0.7507], ["O", 0.6514, 0.3227, 0.6434], ["O", 0.8057, 0.7776, 0.6924], ["O", 0.8308, 0.9534, 0.8692], ["O", 0.4343, 0.8117, 0.9098], ["O", 0.5064, 0.6579, 0.6851], ["O", 0.9678, 0.4858, 0.8614], ["Zr", 0.5917, 0.498, 0.8803], ["O", 0.5208, 0.5007, 0.9611], ["Ga", 0.8163, 0.5096, 0.9344], ["O", 0.6506, 0.6605, 0.846], ["Ga", 0.6996, 0.1653, 0.9397], ["N", 0.8267, 0.6769, 0.9549], ["O", 0.7963, 0.6202, 0.6454], ["O", 0.3331, 0.6948, 0.9625], ["O", 0.1714, 0.5398, 0.9146], ["O", 0.842, 0.3099, 0.9132], ["Ga", 0.0124, 0.3838, 0.8334], ["Ga", 0.1746, 0.6664, 0.6661], ["Ga", 0.1574, 0.6627, 0.9448], ["O", 0.3888, 0.9896, 0.7447], ["O", 0.575, 0.8989, 0.7599], ["O", 0.3282, 0.1916, 0.9593], ["O", 0.497, 0.9975, 0.644], ["O", 0.6291, 0.8068, 0.9612], ["N", 0.1238, 0.361, 0.7518], ["N", 0.9407, 0.4181, 0.801], ["Ga", 0.4656, 0.2527, 0.718], ["O", 0.9304, 0.0674, 0.6952], ["O", 0.3391, 0.0152, 0.8513], ["Zr", 0.2211, 0.8334, 0.7304], ["O", 0.8587, 0.2004, 0.961], ["Ga", 0.2834, 0.6824, 0.8888], ["Ga", 0.0176, 0.8284, 0.9402], ["Ga", 0.1648, 0.2302, 0.8305], ["O", 0.2041, 0.5207, 0.6913], ["O", 0.0001, 0.1928, 0.8116], ["O", 0.2759, 0.6887, 0.7481], ["O", 0.4362, 0.5758, 0.7371]]}, "definitions": "The barrier for holes is the channel's valence edge less the insulator's, and that for electrons is the insulator's conduction edge less the channel's. By our own rule, the glass's valence edge passes over one filled level for every 20 anions, which in oxides usually puts it 0.2 to 0.7 eV under the highest, and with nitrogen can put it further. Its conduction edge passes over up to as many empty levels that are spread over fewer than ten atoms.", "run_times": ["r²SCAN and HSE06 on the channel's crystal (4 atoms): 11 s on 16 vCPUs (Intel Xeon).", "melt, quench and vibrations of the glass with PET-MAD, 6 runs (113 atoms): 1,336 to 2,490 s each on 4 vCPUs (AMD EPYC, Intel Xeon).", "r²SCAN relaxation of the glass in the DFT code, 6 runs (113 atoms): 384 to 1,225 s each on 16 vCPUs (Intel Xeon).", "levels of the glass in the DFT code, once with HSE06 and twice with dielectric-dependent PBE0, 6 runs (113 atoms): 429 to 1,126 s each on 16 vCPUs (Intel Xeon).", "melt and quench of the insulator on the channel with PET-MAD, 10 runs (295 atoms): 810 to 1,778 s each on 16 vCPUs (AMD EPYC, Intel Xeon).", "r²SCAN relaxation of the stack in the DFT code, 10 runs (385 atoms): 361 to 1,089 s each on 16 vCPUs (Intel Xeon)."]}